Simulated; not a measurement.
{"formula": "Cu2GaF6", "space_group": "Pnnm", "property": "surface energy and work function", "of": {"face": "(0 0 1)", "termination": "Cu, with 2 F at 1.32 Å beneath it as cut"}, "method": {"name": "r²SCAN on a slab", "program": "dft", "known_error": "In our r²SCAN tests on four faces of Fe and Ni, work functions were 0.25 to 1.0 eV too low, and Fe's mean surface energy matched measurement; other magnets' are untested."}, "notes": ["The slab was started in the crystal's magnetic order, and no other was tried at the face.", "The surface stress is rough: in our test on one face of a metal, it went from 0.8 to 1.9 N/m with the mesh and the thickness.", "The moments are sizes, for each element's outermost atoms, however deep those lie. Each is within a sphere whose radius is about 0.4 of its atom's shortest bond, so a change in that bond at the face changes the value by that alone.", "The cut isn't flat, but goes round some atoms.", "The cut breaks 30.2 Cu–F (2.09 to 2.33 Å) bonds per nm², for the two new faces together.", "The slab is bare and stoichiometric. A learned potential (PET-OMat) chose its cut and starting positions, from which r²SCAN relaxed it. A reconstruction may have been missed, and no other thickness was tried.", "The remaining notes are on the crystal's structure and ground state.", "r²SCAN can choose the wrong magnetic order, or give one to a crystal that really has none."], "caution": "Some of these results are doubtful; see the notes after them.", "values": {"surface_energy_J_per_m2": 0.52, "work_function_eV": 5.58, "tensile_surface_stress_averaged_over_directions_N_per_m": -0.6, "outer_atoms_move_out_from_slab_middle_A": {"Cu": -1.2}, "moment_within_spheres_of_topmost_atoms_μB": {"Cu": 0.11}, "their_moment_within_spheres_in_the_crystal_μB": {"Cu": 0.43}}, "structure": {"cell": {"a": 4.852, "b": 5.465, "c": 8.558}, "sites": [["Cu", "4e", 0, 0, 0.1898], ["Ga", "2c", 0, 0.5, 0], ["F", "4g", 0.1745, 0.1847, 0], ["F", "8h", 0.2326, 0.6299, 0.1565]], "relaxed_in": "r²SCAN", "starting_structure": "a calculated one from the Alexandria database", "slab": {"atoms": 36, "thickness_A": 17.1, "surface_cell": {"a": 4.85, "b": 5.46, "gamma": 90.0}}}, "ground_state": {"method": "r²SCAN", "program": "dft", "energy_above_hull_meV_per_atom": 73, "magnetic_order": "ferromagnetic", "kind_of_order_is_decided_in_this_method": false}, "notes_on_the_results": {"notes": ["Relaxing moves Cu atoms by up to 1.2 Å, so the values are of a face that has rearranged, and may no longer end as it was cut.", "Another cut of this face gives 0.51 J/m².", "The remaining notes are on the crystal's structure and ground state.", "The magnetic order is undecided, since the lowest states are too close to rank with confidence.", "Without a U, the gap in r²SCAN of a compound with moments on an open d shell can be several times too narrow."]}, "run_times": {"this_property": ["The learned potential PET-OMat, first guess at the structure, which DFT may not use (18 atoms): 10 s on 4 vCPUs (AMD EPYC).", "The learned potential PET-OMat, screening and relaxations of candidate slabs, 3 runs (at most 96 atoms): from 59 s (1 face) to 4.2 min (13 faces) on 16 vCPUs (Intel Xeon), summing to 7.2 min.", "r²SCAN relaxation in a fixed cell, 5 runs (spin-polarised, cell with vacuum, 5 steps): from 59 s (54 atoms, 28 k-points) to 4.2 min (54 atoms, 35 k-points) on 16 vCPUs, summing to 13 min.", "r²SCAN single point, 8 runs (spin-polarised): from 53 s (18 atoms, 980 k-points) to 5.0 min (36 atoms, 120 k-points, cell with vacuum) on 16 vCPUs, summing to 21 min.", "Together these used 11 vCPU-hours.", "These runs were for 5 cuts of its faces together."]}}